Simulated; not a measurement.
{"formula": "ScNbS4", "space_group": "C2/m", "property": "lattice thermal conductivity", "of": {"temperature_K": 300}, "method": {"name": "harmonic phonons by finite displacements in r²SCAN+rVV10", "program": "Our DFT code for the forces and phonopy 4.13 for the interpolation, with our own scripts for the force constants and sums", "known_error": "In our tests of r²SCAN, 11 of 136 crystals with a measured structure had an imaginary mode, and in 7 crystals whose lowest mode was at 20i to 73i cm⁻¹, VASP's lay within 9 cm⁻¹ of it."}, "notes": ["The electrons are smeared by 0.15 eV, which weakens any anomaly that comes from the Fermi surface.", "In a metal an imaginary mode can depend on the functional: in our test on a compound without moments, one of about 70i cm⁻¹ in r²SCAN was a real 75 in PBEsol.", "The k-points can move a metal's low modes far: in our tests a denser mesh raised one by half in one metal, and made a large imaginary one real in another."], "caution": "Some of these results are doubtful; see the notes after them.", "values": {"conductivity_W_per_m_K": null}, "structure": {"cell": {"a": 13.067, "b": 3.547, "c": 6.202, "beta": 118.35}, "sites": [["Sc", "2a", 0, 0, 0], ["Nb", "2d", 0, 0.5, 0.5], ["S", "4i", 0.1253, 0, 0.7814], ["S", "4i", 0.3767, 0, 0.6943]], "relaxed_in": "r²SCAN+rVV10", "starting_structure": "a calculated one from the Alexandria database"}, "ground_state": {"method": "r²SCAN+rVV10", "program": "our DFT code", "energy_above_hull_meV_per_atom": 78, "magnetic_order": "none"}, "notes_on_the_results": {"notes": ["No conductivity was calculated, since the Boltzmann equation needs every phonon to be real.", "The imaginary modes weren't calculated again with more k-points, although too few can make one where the bands are steep.", "There are imaginary modes at 6 of the 6 wavevectors that were calculated. The lowest calculated mode is 159i cm⁻¹ at Γ. It has 58% of its kinetic energy on Nb and 40% on S, and moves the atoms mostly along b. So the crystal, as calculated, would distort at 0 K, unless zero-point motion prevents it. Heat can make such a structure stable, which harmonic phonons can't show.", "The remaining notes are on the crystal's structure and ground state.", "The ground state's bands, in r²SCAN+rVV10, touch or overlap only slightly, and that functional can close a real gap."]}, "run_times": {"this_property": ["Our DFT code, r²SCAN+rVV10 single point, 58 runs: from 9 s (6 atoms, 768 k-points) to 38 s (12 atoms, 384 k-points) on 16 vCPUs, summing to 22 min.", "phonopy, phonon spectrum and thermal properties from given force constants (6 atoms): 2 s on 4 vCPUs (Intel Xeon).", "phonopy, phonon density of states from given force constants (6 atoms): 2 s on 4 vCPUs (Intel Xeon).", "Together these used 6.0 vCPU-hours."]}}